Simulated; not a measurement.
{"material": "amorphous SiO₂/largely crystalline HfO₂ with an oxide layer of 50% Be and 50% Ge", "family": "dipole layers between amorphous silica and largely crystalline hafnia", "design": {"dopant": "Be", "codopant": "Ge", "share": 50}, "added_cations_1e14_per_cm2": {"Be": 3.63, "Ge": 3.63}, "method": "Learned potentials made this structure. NEP89 quenched the two films, and PET-MAD relaxed them, and then, with every mass set to 25 u, melted the middle of the stack at 5000 K, held it at 3200 K for 4.5 ps, cooled it to 1400 K in 9 ps and then to 100 K, and relaxed it. r²SCAN at 500 eV (PAW, Γ point, dipole correction) then relaxed it for up to 12 steps, towards 0.12 eV/Å. Atoms tagged 0 stayed where the potentials put them, and those tagged 2 moved as one body. The undoped stacks' and crystalline oxides' values were calculated beforehand in the DFT code, with the same PAW files. A threshold shift is the vacuum step of a blank, which is the same stack with a layer of HfO₂, less this stack's.", "check_against_measurements": "This method missed its check: for six elements, differences between mean shifts were 0.32 V off, where 0.25 was allowed and predicting no change gives 0.44. That supports a large change's direction, and not its size. The other quantities are unchecked. No measured shift was compared for Be. No measured shift was compared for Ge.", "limits": "There is no silicon channel, gate metal or fixed charge, and the layer was put at the interface by hand. The potentials have no explicit long-range electrostatics. PET-MAD's energies favour large dipoles more than r²SCAN's do, so it probably exaggerates differences between layers. The slab's free faces can set its gap. The melt's height is fixed by an assumed volume for each oxide, which the added thickness mostly repeats.", "note": "This is one small glass. Its step scatters from glass to glass by 0.6 to 1.2 V, depending on the layer, so only the mean of many is a prediction. A state's shares are as the DFT code divides it among the atoms, and another division would give other shares.", "zero_of_the_shifts": "The blank only adds HfO₂ to HfO₂, which should shift nothing, yet its vacuum step lies 0.26 ± 0.05 V from that of the stack with no layer, for an unknown cause. So the zero of these shifts is unsure by about that much, and those from the blank were mostly more negative than the measured ones.", "threshold_shift_of_all_cells_V": {"mean": 0.158, "standard_error": 0.072, "cells": 126, "mean_from_the_stack_with_no_layer": 0.423}, "r2SCAN": {"vacuum_step_hafnia_less_silica_eV": -1.66, "slab_gap_eV": 3.817, "highest_filled_state_shares": {"O": 0.93, "Si": 0.0, "Hf": 0.03, "Ge": 0.01, "Be": 0.03}, "lowest_empty_state_shares": {"O": 0.4, "Si": 0.0, "Hf": 0.6, "Ge": 0.01, "Be": 0.0}, "threshold_shift_V": -0.162, "largest_force_left_eV_per_angstrom": 0.11, "dopants": {"Be": {"effective_coordination_number": 3.15, "oxygen_bond_angstrom": 1.573, "share_of_its_oxygens_on_Si": 0.25, "share_of_its_oxygens_on_Hf": 0.83}, "Ge": {"effective_coordination_number": 4.15, "oxygen_bond_angstrom": 1.763, "share_of_its_oxygens_on_Si": 0.12, "share_of_its_oxygens_on_Hf": 0.75}}, "Si_O_Si_bridges": 45, "oxygens_on_one_Si": 6, "O_O_bonds": 0}, "structure_from_the_learned_potentials": {"cell_angstrom": [10.5, 10.5, 28.0], "elements": "O O Si O O O O O O Si Si Si Si O O Si O Si O O O Si Si O O Si O O Si O O O O Si O Si Si O O Si O O O O O O O O Si O O O Si O O O O Si Si Si Si O Si Si O O O O O Si O O Hf O O Hf O Hf Hf O O O Hf Hf O O Hf O Hf O Hf O O O Hf O Hf O O O O O Hf O O O O O O O O O O O O O O O O Hf O O Hf Hf O O O Hf O O Hf Hf O O O Hf O O Hf Hf O Hf Hf Hf O O O Ge Be Be O Be Ge O O O Ge O Ge O O O Be O", "tags": "11001001010010001110111011101010100111100110100101100101011000010011101021212121212121112222221211111221222211121111211111121122221122221221212211111111111111111111", "positions_angstrom": [[0.162, 2.733, 12.531], [4.356, 8.398, 9.698], [0.344, 5.976, 6.021], [9.718, 9.804, 5.209], [4.255, 1.794, 9.712], [4.152, 6.838, 7.708], [7.251, 0.693, 5.094], [9.802, 4.66, 10.787], [0.529, 8.757, 7.328], [6.681, 10.139, 11.284], [0.458, 9.596, 8.7], [3.5, 6.407, 6.281], [4.319, 4.98, 11.789], [6.832, 5.11, 6.571], [0.654, 3.058, 7.752], [5.507, 4.121, 6.439], [6.736, 10.366, 9.639], [9.424, 8.823, 11.018], [8.062, 5.681, 8.964], [6.113, 8.684, 7.713], [1.809, 2.44, 10.007], [4.97, 3.239, 9.479], [8.671, 5.796, 10.468], [4.323, 5.068, 5.824], [0.323, 9.161, 11.809], [1.829, 9.253, 11.179], [8.912, 3.738, 14.601], [5.189, 3.599, 7.947], [0.573, 2.094, 9.047], [5.562, 2.706, 5.567], [7.406, 5.443, 11.406], [8.28, 10.356, 7.297], [5.552, 4.067, 12.483], [6.818, 10.139, 7.98], [4.544, 0.043, 5.177], [3.011, 1.675, 10.771], [2.796, 4.541, 14.313], [10.334, 6.481, 15.524], [9.575, 9.371, 9.501], [5.759, 1.071, 5.731], [3.595, 9.379, 7.328], [5.578, 9.033, 11.772], [6.45, 3.258, 10.133], [9.48, 6.137, 6.95], [1.166, 4.184, 14.582], [8.721, 3.647, 7.301], [3.735, 7.748, 5.319], [1.629, 8.939, 9.598], [0.486, 8.895, 5.694], [9.781, 2.189, 10.04], [9.248, 7.222, 10.898], [1.92, 6.02, 6.498], [4.563, 8.34, 8.132], [8.129, 3.017, 12.016], [1.916, 9.595, 5.249], [4.095, 4.368, 10.296], [0.292, 7.362, 5.124], [4.431, 8.03, 11.259], [6.88, 3.925, 11.54], [8.717, 0.44, 5.826], [3.476, 9.358, 5.7], [0.119, 4.393, 5.542], [10.071, 3.192, 6.536], [9.62, 3.134, 11.351], [9.642, 1.796, 5.824], [0.574, 0.648, 8.324], [4.801, 6.506, 11.593], [2.491, 0.214, 11.186], [3.505, 2.277, 12.157], [8.234, 5.179, 7.438], [8.151, 9.55, 11.66], [5.866, 0.78, 7.327], [6.67, 5.907, 21.38], [10.193, 5.469, 19.284], [4.921, 7.02, 21.089], [4.522, 1.747, 13.768], [6.668, 4.534, 22.852], [4.918, 4.547, 18.772], [1.422, 3.243, 22.48], [6.43, 8.469, 18.264], [3.172, 4.534, 22.851], [6.727, 0.35, 19.251], [8.421, 8.493, 22.476], [9.675, 10.11, 14.831], [1.423, 9.748, 20.893], [3.291, 8.452, 16.061], [8.408, 3.935, 18.825], [1.551, 10.435, 17.035], [3.169, 5.907, 21.377], [3.17, 9.784, 22.852], [10.171, 0.66, 21.376], [10.17, 4.536, 22.852], [3.171, 2.093, 22.906], [6.671, 7.343, 22.905], [1.485, 4.115, 18.861], [1.422, 4.498, 20.896], [10.333, 1.489, 17.44], [6.673, 5.781, 19.246], [1.763, 2.425, 17.57], [3.488, 0.428, 14.706], [3.456, 8.458, 18.733], [8.419, 4.498, 20.897], [8.421, 3.243, 22.479], [0.187, 1.684, 15.424], [10.171, 2.095, 22.904], [3.17, 7.343, 22.902], [4.921, 1.772, 21.089], [10.171, 7.346, 22.904], [10.22, 2.958, 18.916], [4.95, 6.256, 17.528], [2.927, 8.278, 11.857], [8.419, 9.748, 20.892], [9.063, 10.317, 16.833], [9.011, 7.898, 18.466], [2.741, 5.826, 15.322], [1.311, 5.276, 17.201], [8.42, 7.023, 21.088], [8.632, 5.096, 17.188], [6.52, 3.213, 18.785], [6.35, 2.279, 16.799], [4.76, 0.807, 17.401], [1.204, 7.768, 17.883], [10.095, 6.569, 17.574], [6.67, 0.657, 21.379], [3.118, 0.488, 19.236], [3.047, 5.655, 19.159], [10.17, 9.786, 22.845], [1.422, 8.493, 22.476], [4.92, 9.745, 20.895], [1.422, 1.775, 21.089], [8.322, 9.662, 18.64], [1.659, 9.459, 18.796], [4.922, 4.496, 20.894], [6.671, 2.093, 22.905], [6.671, 9.784, 22.851], [4.921, 8.491, 22.478], [1.062, 9.575, 14.468], [8.42, 1.774, 21.088], [3.17, 0.658, 21.38], [3.032, 6.851, 17.232], [1.42, 7.023, 21.087], [5.0, 9.783, 18.773], [10.17, 5.908, 21.38], [4.922, 3.242, 22.478], [4.471, 3.226, 17.232], [10.236, 0.152, 19.124], [6.463, 4.044, 15.98], [10.373, 2.915, 14.244], [6.166, 6.924, 18.271], [1.073, 5.502, 15.584], [7.771, 6.294, 14.75], [9.079, 7.071, 14.702], [2.398, 9.821, 15.497], [3.05, 4.995, 12.778], [6.331, 0.871, 12.34], [3.738, 3.306, 14.664], [3.429, 1.952, 18.041], [8.38, 2.316, 17.351], [7.921, 4.82, 15.535], [3.31, 3.15, 19.385], [8.926, 8.484, 14.304], [6.312, 1.575, 14.821], [7.295, 1.184, 13.597], [8.754, 0.936, 13.774]]}, "structure_after_r2SCAN": {"cell_angstrom": [10.5, 10.5, 28.0], "elements": "O O Si O O O O O O Si Si Si Si O O Si O Si O O O Si Si O O Si O O Si O O O O Si O Si Si O O Si O O O O O O O O Si O O O Si O O O O Si Si Si Si O Si Si O O O O O Si O O Hf O O Hf O Hf Hf O O O Hf Hf O O Hf O Hf O Hf O O O Hf O Hf O O O O O Hf O O O O O O O O O O O O O O O O Hf O O Hf Hf O O O Hf O O Hf Hf O O O Hf O O Hf Hf O Hf Hf Hf O O O Ge Be Be O Be Ge O O O Ge O Ge O O O Be O", "tags": "11001001010010001110111011101010100111100110100101100101011000010011101021212121212121112222221211111221222211121111211111121122221122221221212211111111111111111111", "positions_angstrom": [[0.353, 2.893, 12.472], [4.392, 8.403, 9.7], [0.344, 5.976, 6.021], [9.718, 9.804, 5.209], [4.343, 1.794, 9.739], [4.152, 6.838, 7.708], [7.251, 0.693, 5.094], [9.859, 4.693, 10.707], [0.529, 8.757, 7.328], [6.729, 10.181, 11.275], [0.458, 9.596, 8.7], [3.5, 6.407, 6.281], [4.456, 5.039, 11.748], [6.832, 5.11, 6.571], [0.654, 3.058, 7.752], [5.507, 4.121, 6.439], [6.769, 10.379, 9.633], [9.453, 8.836, 11.026], [8.061, 5.71, 8.953], [6.113, 8.684, 7.713], [1.906, 2.451, 9.956], [5.053, 3.232, 9.481], [8.719, 5.826, 10.434], [4.323, 5.068, 5.824], [0.349, 9.192, 11.813], [1.851, 9.268, 11.172], [9.175, 3.881, 14.526], [5.189, 3.599, 7.947], [0.635, 2.092, 9.042], [5.562, 2.706, 5.567], [7.475, 5.454, 11.392], [8.28, 10.356, 7.297], [5.655, 4.07, 12.453], [6.818, 10.139, 7.98], [4.544, 0.043, 5.177], [3.075, 1.68, 10.772], [3.057, 4.631, 14.274], [10.702, 6.648, 15.489], [9.581, 9.394, 9.512], [5.759, 1.071, 5.731], [3.595, 9.379, 7.328], [5.549, 9.168, 11.786], [6.547, 3.243, 10.116], [9.48, 6.137, 6.95], [1.43, 4.316, 14.568], [8.721, 3.647, 7.301], [3.735, 7.748, 5.319], [1.628, 8.932, 9.598], [0.486, 8.895, 5.694], [9.874, 2.192, 10.071], [9.307, 7.235, 10.878], [1.92, 6.02, 6.498], [4.563, 8.34, 8.132], [8.251, 3.058, 12.024], [1.916, 9.595, 5.249], [4.221, 4.404, 10.28], [0.292, 7.362, 5.124], [4.471, 8.087, 11.269], [6.99, 3.926, 11.51], [8.717, 0.44, 5.826], [3.476, 9.358, 5.7], [0.119, 4.393, 5.542], [10.071, 3.192, 6.536], [9.736, 3.192, 11.336], [9.642, 1.796, 5.824], [0.574, 0.648, 8.324], [4.922, 6.578, 11.601], [2.509, 0.228, 11.146], [3.59, 2.246, 12.169], [8.234, 5.179, 7.438], [8.155, 9.512, 11.673], [5.866, 0.78, 7.327], [7.111, 6.01, 21.309], [10.626, 5.582, 19.228], [5.362, 7.123, 21.018], [4.806, 1.886, 13.688], [7.11, 4.636, 22.781], [5.345, 4.666, 18.691], [1.864, 3.346, 22.409], [6.86, 8.588, 18.19], [3.613, 4.637, 22.78], [7.164, 0.47, 19.188], [8.862, 8.596, 22.405], [10.027, 10.275, 14.738], [1.865, 9.851, 20.822], [3.586, 8.535, 15.932], [8.817, 4.044, 18.754], [1.922, 10.536, 16.95], [3.611, 6.01, 21.306], [3.611, 9.886, 22.781], [10.612, 0.763, 21.305], [10.612, 4.639, 22.782], [3.612, 2.196, 22.836], [7.112, 7.446, 22.834], [1.905, 4.228, 18.793], [1.863, 4.6, 20.825], [10.736, 1.617, 17.369], [7.097, 5.909, 19.169], [2.183, 2.528, 17.513], [3.903, 0.536, 14.706], [3.892, 8.605, 18.601], [8.86, 4.601, 20.826], [8.862, 3.346, 22.408], [0.518, 1.838, 15.345], [10.612, 2.198, 22.833], [3.611, 7.445, 22.831], [5.362, 1.874, 21.018], [10.612, 7.449, 22.833], [10.637, 3.077, 18.842], [5.361, 6.396, 17.457], [2.955, 8.289, 11.842], [8.86, 9.85, 20.821], [9.476, 10.445, 16.765], [9.434, 8.027, 18.433], [3.069, 5.946, 15.23], [1.702, 5.392, 17.136], [8.861, 7.125, 21.017], [9.055, 5.217, 17.134], [6.933, 3.331, 18.724], [6.75, 2.416, 16.708], [5.204, 0.939, 17.345], [1.631, 7.871, 17.866], [10.508, 6.701, 17.539], [7.112, 0.76, 21.308], [3.55, 0.607, 19.163], [3.469, 5.767, 19.084], [10.611, 9.889, 22.774], [1.863, 8.596, 22.405], [5.362, 9.848, 20.824], [1.863, 1.877, 21.018], [8.756, 9.792, 18.575], [2.082, 9.587, 18.713], [5.363, 4.598, 20.823], [7.113, 2.196, 22.834], [7.112, 9.887, 22.78], [5.362, 8.594, 22.407], [1.433, 9.796, 14.317], [8.862, 1.877, 21.017], [3.612, 0.76, 21.309], [3.438, 6.969, 17.143], [1.862, 7.126, 21.016], [5.443, 9.903, 18.699], [10.611, 6.011, 21.309], [5.363, 3.345, 22.407], [4.869, 3.352, 17.163], [10.667, 0.277, 19.062], [6.822, 4.228, 15.99], [10.645, 3.077, 14.192], [6.587, 7.048, 18.187], [1.42, 5.656, 15.536], [8.116, 6.484, 14.755], [9.435, 7.23, 14.69], [2.743, 9.946, 15.399], [3.175, 5.024, 12.71], [6.5, 0.964, 12.308], [4.005, 3.414, 14.636], [3.855, 2.073, 17.98], [8.78, 2.45, 17.274], [8.271, 4.995, 15.509], [3.739, 3.266, 19.33], [9.303, 8.632, 14.27], [6.627, 1.774, 14.737], [7.559, 1.325, 13.504], [9.015, 1.042, 13.7]]}, "run_times": ["melt and quench of 2 cells with the learned potential PET-MAD, 64 runs (164 atoms): 3,076 to 6,267 s each on 4 vCPUs (AMD EPYC).", "r²SCAN relaxation, 128 runs (164 atoms): 103 to 547 s each on 16 vCPUs (AMD EPYC, Intel Xeon).", "HSE06 single point, 4 runs (164 atoms): 415 to 1,285 s each on 16 vCPUs (AMD EPYC, Intel Xeon)."]}